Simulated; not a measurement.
{"series": "Permittivity and gap: rutile TiO₂ with n times 1 Zn for Ti and 2 Ta for Ti, in the lowest arrangement found, stress-free", "what_changes": "the share", "about": "These values are gathered from the members' own records, and the series may have further members that aren't given here. A pair of members is compared in the methods that have both. The methods disagree on it if two put it in opposite orders, each by more than any stated margin, and it's otherwise too close to tell if one is within that margin. Signs are counted likewise. A percentage is null where the mean size is within the margin. Agreement between methods doesn't show that they're right.", "quantities": [{"quantity": "1000 over the mean static permittivity", "methods_and_checks": [{"for": ["n = 0"], "about": "DFT in VASP at 0 K, in small ordered cells, from structures that the learned potential PET-MAD proposed. Each functional has its own relaxations. A ferroelectric cell's permittivity is that of one frozen domain. So a dopant or strain that makes it more polar can lower it here, and yet raise it at room temperature, by bringing the Curie point nearer. No such permittivity has a check against measurements. Of the checks against measurements that bear on such cells, r²SCAN+rVV10 passed 1 and missed 2, as the members' records say. Undoped rutile TiO₂ is much too soft here. Its permittivity in r²SCAN+rVV10 is about 270 along a and 440 along c, against a measured 90 and 167 at room temperature, and 115 and 251 at 4 K (Samara and Peercy). So it probably turns polar too readily with strain or dopants. In PBEsol even the stress-free crystal distorts, by its vibration at (½, ½, ¼), which the real one doesn't."}, {"for": ["n = 1 in 16 formula units, Ti₁₃ZnTa₂O₃₂", "n = 1 in 8 formula units, Ti₅ZnTa₂O₁₆", "n = 2 in 12 formula units, Ti₆Zn₂Ta₄O₂₄", "n = 4 in 12 formula units, Zn₄Ta₈O₂₄"], "about": "DFT in VASP at 0 K, in small ordered cells, from structures that the learned potential PET-MAD proposed. Each functional has its own relaxations. A ferroelectric cell's permittivity is that of one frozen domain. So a dopant or strain that makes it more polar can lower it here, and yet raise it at room temperature, by bringing the Curie point nearer. No such permittivity has a check against measurements. Of the checks against measurements that bear on such cells, r²SCAN+rVV10 passed 1 and missed 3, as the members' records say. It missed the check of changes with doping and alloying. A doped cell is one arrangement in one shape of cell, either of which can decide the sign of a change. Undoped rutile TiO₂ is much too soft here. Its permittivity in r²SCAN+rVV10 is about 270 along a and 440 along c, against a measured 90 and 167 at room temperature, and 115 and 251 at 4 K (Samara and Peercy). So it probably turns polar too readily with strain or dopants. In PBEsol even the stress-free crystal distorts, by its vibration at (½, ½, ¼), which the real one doesn't."}], "members": [{"member": "n = 0", "note": "Its own record lists a doubt.", "r²SCAN+rVV10": 3.1, "PBEsol": 2.1}, {"member": "n = 1 in 16 formula units, Ti₁₃ZnTa₂O₃₂", "note": "By formal charges, its ions' shifts give a polarisation in µC/cm² of 3.2 in r²SCAN+rVV10, 6.9 in PBEsol and 1.5 in the LDA. Its own record lists a doubt.", "r²SCAN+rVV10": 4.0, "PBEsol": 4.7}, {"member": "n = 1 in 8 formula units, Ti₅ZnTa₂O₁₆", "note": "As the cell repeats, its added Ta and Zn atoms form an endless network of sites under 4.7 Å apart. By formal charges, its ions' shifts give a polarisation in µC/cm² of 4.2 in r²SCAN+rVV10, 7.3 in PBEsol and 0 in the LDA. Its own record lists a doubt.", "r²SCAN+rVV10": 5.5, "PBEsol": 5.2}, {"member": "n = 2 in 12 formula units, Ti₆Zn₂Ta₄O₂₄", "note": "As the cell repeats, its added Ta and Zn atoms form an endless network of sites under 4.7 Å apart.", "r²SCAN+rVV10": 8.5, "PBEsol": 6.2}, {"member": "n = 4 in 12 formula units, Zn₄Ta₈O₂₄", "note": "As the cell repeats, its added Ta and Zn atoms form an endless network of sites under 4.7 Å apart.", "r²SCAN+rVV10": 27.7, "PBEsol": 25.8}], "agreement": {"margin": 0.4, "all methods": {"on_each_member's_sign": {"agree": 5, "disagree": 0}, "on_each_pair's_order": {"agree": 7, "disagree": 0, "too_close_to_tell": 3}}, "PBEsol against r²SCAN+rVV10": {"on_each_member's_sign": {"agree": 5, "disagree": 0}, "on_each_pair's_order": {"agree": 10, "disagree": 0}, "mean_difference": -0.96, "mean_absolute_difference_as_percent_of_the_mean_size": 12.7, "mean_absolute_difference_in_changes_between_members_as_percent_of_their_mean_size": 14.2}}}, {"quantity": "the permittivity between fields of ±1 MV/cm along the most polarisable axis", "methods_and_checks": [{"for": ["n = 0"], "about": "DFT in VASP at 0 K, in small ordered cells, from structures that the learned potential PET-MAD proposed. Each functional has its own relaxations. Of the checks against measurements that bear on such cells, r²SCAN+rVV10 passed none and missed 1, as the members' records say."}, {"for": ["n = 1 in 16 formula units, Ti₁₃ZnTa₂O₃₂", "n = 1 in 8 formula units, Ti₅ZnTa₂O₁₆", "n = 2 in 12 formula units, Ti₆Zn₂Ta₄O₂₄", "n = 4 in 12 formula units, Zn₄Ta₈O₂₄"], "about": "DFT in VASP at 0 K, in small ordered cells, from structures that the learned potential PET-MAD proposed. Each functional has its own relaxations. Of the checks against measurements that bear on such cells, r²SCAN+rVV10 passed none and missed 1, as the members' records say. A doped cell is one arrangement in one shape of cell, either of which can decide the sign of a change."}], "members": [{"member": "n = 0", "note": "Its own record lists a doubt.", "r²SCAN+rVV10": 304.0, "PBEsol": 415.0}, {"member": "n = 1 in 16 formula units, Ti₁₃ZnTa₂O₃₂", "note": "The field switches it in r²SCAN+rVV10 and PBEsol. Its own record lists a doubt.", "r²SCAN+rVV10": 246.0, "PBEsol": 313.0}, {"member": "n = 1 in 8 formula units, Ti₅ZnTa₂O₁₆", "note": "As the cell repeats, its added Ta and Zn atoms form an endless network of sites under 4.7 Å apart. Its own record lists a doubt.", "r²SCAN+rVV10": 131.0, "PBEsol": 163.0}, {"member": "n = 2 in 12 formula units, Ti₆Zn₂Ta₄O₂₄", "note": "As the cell repeats, its added Ta and Zn atoms form an endless network of sites under 4.7 Å apart.", "r²SCAN+rVV10": 116.0, "PBEsol": 143.0}, {"member": "n = 4 in 12 formula units, Zn₄Ta₈O₂₄", "note": "As the cell repeats, its added Ta and Zn atoms form an endless network of sites under 4.7 Å apart.", "r²SCAN+rVV10": 36.7, "PBEsol": 39.4}], "agreement": {"margin": 8.2, "all methods": {"on_each_member's_sign": {"agree": 5, "disagree": 0}, "on_each_pair's_order": {"agree": 10, "disagree": 0}}, "PBEsol against r²SCAN+rVV10": {"on_each_member's_sign": {"agree": 5, "disagree": 0}, "on_each_pair's_order": {"agree": 10, "disagree": 0}, "mean_difference": 47.9, "mean_absolute_difference_as_percent_of_the_mean_size": 28.8, "mean_absolute_difference_in_changes_between_members_as_percent_of_their_mean_size": 38.6}}}, {"quantity": "the gap, in eV", "methods_and_checks": [{"for": ["n = 0"], "about": "DFT in VASP at 0 K, in small ordered cells, from structures that the learned potential PET-MAD proposed. Each functional has its own relaxations, but for the hybrids and any G₀W₀, which are on the r²SCAN+rVV10 structures. Of the checks against measurements that bear on such cells, HSE06 passed 1 and missed none, as the members' records say."}, {"for": ["n = 1 in 16 formula units, Ti₁₃ZnTa₂O₃₂", "n = 1 in 8 formula units, Ti₅ZnTa₂O₁₆", "n = 2 in 12 formula units, Ti₆Zn₂Ta₄O₂₄", "n = 4 in 12 formula units, Zn₄Ta₈O₂₄"], "about": "DFT in VASP at 0 K, in small ordered cells, from structures that the learned potential PET-MAD proposed. Each functional has its own relaxations, but for the hybrids and any G₀W₀, which are on the r²SCAN+rVV10 structures. Of the checks against measurements that bear on such cells, HSE06 passed 1 and missed none, as the members' records say. A doped cell is one arrangement in one shape of cell, either of which can decide the sign of a change."}], "members": [{"member": "n = 0", "note": "Its own record lists a doubt.", "r²SCAN+rVV10": 2.21, "PBEsol": 1.87, "HSE06": 3.4, "dielectric-dependent hybrid": 3.0, "G₀W₀": 3.56}, {"member": "n = 1 in 16 formula units, Ti₁₃ZnTa₂O₃₂", "note": "Its own record lists a doubt.", "r²SCAN+rVV10": 2.25, "PBEsol": 1.94, "HSE06": 3.43, "dielectric-dependent hybrid": 3.13}, {"member": "n = 1 in 8 formula units, Ti₅ZnTa₂O₁₆", "note": "As the cell repeats, its added Ta and Zn atoms form an endless network of sites under 4.7 Å apart. Its own record lists a doubt.", "r²SCAN+rVV10": 2.43, "PBEsol": 2.09, "HSE06": 3.64, "dielectric-dependent hybrid": 3.39}, {"member": "n = 2 in 12 formula units, Ti₆Zn₂Ta₄O₂₄", "note": "As the cell repeats, its added Ta and Zn atoms form an endless network of sites under 4.7 Å apart.", "r²SCAN+rVV10": 2.59, "PBEsol": 2.2, "HSE06": 3.81, "dielectric-dependent hybrid": 3.61}, {"member": "n = 4 in 12 formula units, Zn₄Ta₈O₂₄", "note": "As the cell repeats, its added Ta and Zn atoms form an endless network of sites under 4.7 Å apart.", "r²SCAN+rVV10": 3.41, "PBEsol": 2.85, "HSE06": 4.52, "dielectric-dependent hybrid": 4.58}], "agreement": {"margin": 0.02, "all methods": {"on_each_member's_sign": {"agree": 5, "disagree": 0}, "on_each_pair's_order": {"agree": 9, "disagree": 0, "too_close_to_tell": 1}}, "PBEsol against r²SCAN+rVV10": {"on_each_member's_sign": {"agree": 5, "disagree": 0}, "on_each_pair's_order": {"agree": 10, "disagree": 0}, "mean_difference": -0.388, "mean_absolute_difference_as_percent_of_the_mean_size": 15.1, "mean_absolute_difference_in_changes_between_members_as_percent_of_their_mean_size": 20.1}, "HSE06 against r²SCAN+rVV10": {"on_each_member's_sign": {"agree": 5, "disagree": 0}, "on_each_pair's_order": {"agree": 10, "disagree": 0}, "mean_difference": 1.18, "mean_absolute_difference_as_percent_of_the_mean_size": 45.8, "mean_absolute_difference_in_changes_between_members_as_percent_of_their_mean_size": 9.1}, "dielectric-dependent hybrid against r²SCAN+rVV10": {"on_each_member's_sign": {"agree": 5, "disagree": 0}, "on_each_pair's_order": {"agree": 10, "disagree": 0}, "mean_difference": 0.964, "mean_absolute_difference_as_percent_of_the_mean_size": 37.4, "mean_absolute_difference_in_changes_between_members_as_percent_of_their_mean_size": 32.8}}}]}